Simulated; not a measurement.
{"formula": "Na3Ca2BiO6", "space_group": "Fddd", "property": "effective masses", "method": {"name": "r²SCAN without spin–orbit coupling or phonons, as the bare bands' conductivity masses, averaged over each edge's carriers at 300 K", "program": "The DFT code and BoltzTraP2 26.3.1", "known_error": "We have no test on bands as narrow as its holes', whose masses depend strongly on the functional, and whose real carriers often hop as small polarons, while in our tests the electrons' masses of 12 semiconductors were 8% off HSE06's."}, "notes": ["A carrier's mass is the harmonic mean over directions.", "The distance to the next band is the least at one k-point, among the states within 0.1 eV of the edge.", "Spin–orbit coupling on its heavy atoms can change the masses markedly.", "Coordinates of k are in the reciprocal axes of the conventional cell.", "The remaining notes are on the crystal's structure and ground state.", "The gap in r²SCAN is typically 20 to 30% too narrow, by our tests."], "values": {"electron_mass_mₑ": 0.55, "electron_masses_by_direction_mₑ": {"along a": 0.52, "along c": 0.54, "along b": 0.59}, "electron_density_of_states_mass_mₑ": 0.53, "effective_density_of_conduction_states_at_300_K_per_cm3": 9.6e+18, "conduction_bottom_at": "Γ", "distance_to_the_next_conduction_band_eV": 0.71, "hole_mass_mₑ": 4.6, "hole_masses_by_direction_mₑ": {"along a": 3.4, "along c": 3.5, "along b": 13}, "hole_density_of_states_mass_mₑ": 8.3, "effective_density_of_valence_states_at_300_K_per_cm3": 6e+20, "valence_top_at": "zone-boundary point k = (0, 1, 1)", "distance_to_the_next_valence_band_eV": 0.0}, "structure": {"origin_choice": 2, "cell": {"a": 6.695, "b": 9.595, "c": 19.934}, "sites": [["Na", "8a", 0.125, 0.125, 0.125], ["Na", "16g", 0.125, 0.125, 0.2881], ["Ca", "16g", 0.125, 0.125, 0.4555], ["Bi", "8b", 0.125, 0.125, 0.625], ["O", "16f", 0.125, 0.4027, 0.125], ["O", "32h", 0.0992, 0.3711, 0.7981]], "relaxed_in": "r²SCAN", "starting_structure": "a measured one from the Crystallography Open Database"}, "ground_state": {"method": "r²SCAN", "program": "dft", "energy_above_hull_meV_per_atom": 0, "magnetic_order": "none"}, "notes_on_the_results": {"notes": ["Two bands meet at the valence top."]}, "run_times": {"this_property": ["r²SCAN single point with band energies, 5 runs (24 atoms, 32 k-points): from 19 s (bands at 136 k-points) to 66 s (bands at 320 k-points) on 16 vCPUs (AMD EPYC), summing to 3.0 min.", "BoltzTraP2, band interpolation and Boltzmann transport (24 atoms, 13 bands, 377 irreducible k-points): 6 s on 4 vCPUs (AMD EPYC).", "Together these used 49 vCPU-minutes."]}}